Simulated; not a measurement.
{"formula": "Cs4RbAu2H", "space_group": "C2/m", "property": "Bader charges", "method": {"name": "r²SCAN, with Bader's analysis of an all-electron density by linearised augmented plane waves (LAPW), on the structure that was relaxed by PAW", "program": "The DFT code, after a first analysis in the DFT code", "known_error": "LAPW is used since a first analysis by PAW showed a very flat density between the atoms. There a small change of the density can create, remove or multiply the electrons outside the atoms, and the DFT code warns that even a small error or strain can change an atom's charge by over 1 e. We give no figure for LAPW's own error, and these values are for one functional, one volume and one k-mesh, and for its default basis. A larger basis can still change or remove a faint maximum."}, "notes": ["Sites are numbered by element in the order of the structure's list, and are given only where an element's atoms differ by 0.05 e or more.", "A Bader charge is not an oxidation state: in a salt it's usually smaller, and in an alloy it also counts how the atoms share the space.", "Our own script averages the atoms' charges, and gives any maximum of the density on a bond between two like atoms of a non-metal or metalloid to those atoms.", "Electrons between the atoms, as in an electride, count as an atom's unless the density has a maximum there.", "The values leave out spin–orbit coupling."], "structure": {"cell": {"a": 16.209, "b": 4.67, "c": 12.526, "beta": 121.79}, "sites": [["Cs", "4i", 0.106, 0, 0.4307], ["Cs", "4i", 0.3174, 0, 0.2252], ["Rb", "2a", 0, 0, 0], ["Au", "4i", 0.3352, 0, 0.7393], ["H", "2d", 0, 0.5, 0.5]], "relaxed_in": "r²SCAN", "starting_structure": "a calculated one from the Alexandria database"}, "values": {"mean_charges_e": {"Cs": 0.61, "Rb": 0.56, "Au": -1.05, "H": -0.78}, "charges_of_unlike_sites_e": {"Cs1": 0.7, "Cs2": 0.52}, "mean_basin_volumes_Å3": {"Cs": 52.6, "Rb": 47.7, "Au": 57.1, "H": 22.0}, "electrons_outside_the_atoms_per_formula_unit": 0.12}, "ground_state": {"method": "r²SCAN", "program": "dft", "energy_above_hull_meV_per_atom": 49, "magnetic_order": "none"}, "notes_on_the_results": {"notes": ["The density has maxima away from the nuclei, whose 0.12 electrons per formula unit belong to no atom.", "Those maxima are faint: on the way to a nearby nucleus the density falls by at most 0.045%. The charges of a formula unit's atoms add up to the electrons outside the atoms, and so depend on them too.", "A run by PAW on the same build, with a cutoff of 700 eV, has 0.11 electrons per formula unit outside the atoms, and the same charges within 0.01 e.", "The basins leave out 2% of the cell, where the density is under 0.001 electrons per bohr³ or belongs to no atom."]}, "run_times": {"this_property": ["r²SCAN single point with Bader charges (8 atoms, 240 k-points): 13 s on 16 vCPUs (Intel Xeon).", "r²SCAN all-electron LAPW single point with Bader charges (8 atoms, 240 k-points): 3.8 min on 4 vCPUs (Intel Xeon).", "r²SCAN single point with Bader charges (8 atoms, 240 k-points, 700 eV cutoff): 56 s on 4 vCPUs (Intel Xeon).", "Together these used 22 vCPU-minutes."]}}